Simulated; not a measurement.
{"formula": "BaMg2Ir", "space_group": "Cmcm", "property": "plasma frequency and Fermi velocity", "method": {"name": "r²SCAN", "program": "The DFT code and BoltzTraP2 26.3.1", "known_error": "In our tests on 28 metals, its plasma frequencies missed the measured ones by 13% in the median and were mostly too high, most of all in the magnets Fe and FeSn, at 1.7 and 2.6 times the measured."}, "notes": ["BoltzTraP2 interpolated the bands from 172 irreducible k-points. The sums over the Fermi surface are at 300 K, without spin–orbit coupling. The plasma frequency is Drude's, unscreened. All electrons are taken to have one mean free path λ, which isn't calculated. Correlations that make electrons heavier are left out."], "structure": {"cell": {"a": 4.414, "b": 11.643, "c": 8.114}, "sites": [["Ba", "4c", 0, 0.0471, 0.25], ["Mg", "8f", 0, 0.3186, 0.0656], ["Ir", "4c", 0, 0.7715, 0.25]], "relaxed_in": "r²SCAN", "starting_structure": "a calculated one, made by putting other elements into a structure from the Materials Project or the Crystallography Open Database and relaxing it with the learned potential PET-OMat"}, "values": {"plasma_frequency_eV": 3.68, "rms_fermi_velocity_1e5_m_per_s": 4.93, "resistivity_times_mean_free_path_1e-16_ohm_m2": 19.3, "lowest_plasma_frequency_eV": 3.21, "highest_plasma_frequency_eV": 4.18, "resistivity_times_mean_free_path_along_best_axis_1e-16_ohm_m2": 16.8, "resistivity_times_mean_free_path_along_worst_axis_1e-16_ohm_m2": 22.6}, "ground_state": {"method": "r²SCAN", "program": "dft", "energy_above_hull_meV_per_atom": 18, "magnetic_order": "none"}, "notes_on_the_results": {"notes": ["The plasma frequency is 4.18 eV along c, 3.59 along a and 3.21 along b, with a root mean square of 3.68. On their own k-mesh, these sums have 0.56 states per eV and atom at the Fermi level.", "The resistivity times λ is 16.8 × 10⁻¹⁶ Ω m² along c, 19.4 along a and 22.6 along b, with a harmonic mean of 19.3."]}, "run_times": {"this_property": ["r²SCAN single point with band energies (8 atoms, 240 k-points, bands at 83 k-points): 28 s on 4 vCPUs (AMD EPYC).", "r²SCAN single point with band energies, 2 runs (8 atoms, 240 k-points): 11 s (bands at 172 k-points) and 17 s (bands at 320 k-points) on 16 vCPUs (AMD EPYC).", "BoltzTraP2, band interpolation and Boltzmann transport, 2 runs (8 atoms, 5 bands): 5 s (83 irreducible k-points) and 5 s (172 irreducible k-points) on 4 vCPUs (AMD EPYC).", "Together these used 10 vCPU-minutes."]}}